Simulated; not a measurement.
{"formula": "Rb5N2I4", "space_group": "P2/m", "property": "band gap", "method": {"name": "HSE06, without phonons or spin–orbit coupling, but for the values that name the coupling", "program": "dft", "known_error": "We have no test on such magnets, and in our tests on 44 magnetic insulators of 3d metals HSE06 missed the measured gap by 0.7 eV on average."}, "notes": ["The least direct gap is taken within one spin.", "HSE06's band edges were sought on its k-mesh, at points where the ground state's bands lie at or near their edges, and where its own levels pointed to a narrower gap. So a place that symmetry doesn't fix is usually taken from those bands, and is only rough.", "That is with the moments along c, and is only an estimate, since a magnet's band edges may be other states in the two methods.", "Coordinates of k are in the reciprocal axes of the conventional cell.", "The remaining notes are on the crystal's structure and ground state.", "r²SCAN+rVV10 can choose the wrong magnetic order, or give one to a crystal that really has none."], "caution": "The crystal's structure or ground state is in some doubt; see the notes after the results.", "structure": {"cell": {"a": 9.519, "b": 4.46, "c": 9.88, "beta": 91.85}, "sites": [["Rb", "1a", 0, 0, 0], ["Rb", "2m", 0.2042, 0, 0.4077], ["Rb", "2m", 0.3917, 0, 0.8241], ["N", "2m", 0.4824, 0, 0.5561], ["I", "2n", 0.1076, 0.5, 0.7005], ["I", "2n", 0.3009, 0.5, 0.1178]], "relaxed_in": "r²SCAN+rVV10", "starting_structure": "a calculated one from the Alexandria database"}, "values": {"band_gap_eV": 1.63, "gap_type": "indirect", "valence_top_at": "near k = (0.5, 0.17, −0.5)", "conduction_bottom_at": "Γ", "least_direct_gap_eV": 1.72, "least_direct_gap_at": "Γ", "band_gap_with_spin_orbit_eV": 1.63, "sizes_of_the_largest_moments_within_atomic_spheres_μB": {"N": 0.15}}, "ground_state": {"method": "r²SCAN+rVV10", "program": "dft", "energy_above_hull_meV_per_atom": 24, "band_gap_eV": 0.7, "band_gap_with_spin_orbit_eV": 0.7, "magnetic_order": "ferromagnetic", "kind_of_order_is_decided_in_this_method": false}, "notes_on_the_results": {"notes": ["Both edges belong to the majority spin.", "Spin–orbit coupling doesn't change the gap in r²SCAN+rVV10 on this structure, and so is taken not to change HSE06's.", "The remaining notes are on the crystal's structure and ground state.", "The magnetic order is undecided, since a rougher run with opposed spins, which are slight within the atomic spheres, ended near or below parallel spins and wasn't followed up."]}, "run_times": {"this_property": ["HSE06 single point with band energies (11 atoms, 30 k-points, bands at 8 k-points, spin-polarised): 39 s on 16 vCPUs (Intel Xeon)."]}}